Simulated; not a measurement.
{"formula": "PbCo2(HPO3)3", "space_group": "Cm", "property": "dielectric response", "method": {"name": "r²SCAN+U (U = 2.3 eV on Co) finite displacements for the vibrations and the Born charges, by forces and Berry phases, and HSE06 perturbation theory for the electronic permittivity, at 0 K, in its magnetic order", "program": "dft", "known_error": "In our tests of this method on magnetic insulators in which HSE06 gave a value, most of them with a U, the electronic permittivity was typically 5% from the measured one (12 crystals, whose mean errors reached 10%), and the static one typically 7% (15, many measured at room temperature, whose mean errors reached 21%), but no tested crystal was molecular or hydrogen-bonded."}, "notes": ["Perturbation theory here doesn't take r²SCAN with spin, so the electronic permittivity is HSE06's, on the same structure.", "Harmonic stretches of bonds to H lie several per cent above the real ones.", "r²SCAN can greatly overstate the polar distortion of a salt of Pb or Bi, and the frequencies and the static permittivity may then be well off.", "Any group that turns in the real crystal, and would add to the static permittivity, is held here in one orientation.", "The indices and the reflectance, at normal incidence, hold well below the gap and above the vibrations, and the polarisability is by Clausius and Mossotti's relation. A single permittivity is a mean over directions, and the single index and the reflectance follow from the mean electronic permittivity. The principal indices are listed lowest first, and the birefringence is their spread.", "Tensors have x along a and y in the plane of a and b, and a Born tensor is that of the atom at its site's listed position, with a row for each direction of the field. An element's sites are numbered in the structure's order.", "The listed frequencies are harmonic, at Γ and transverse, with each degenerate set given once. Stability away from Γ wasn't calculated.", "The static permittivity is for a cell that keeps its shape, so it leaves out any part from a piezoelectric strain.", "The values leave out spin–orbit coupling.", "The remaining notes are on the crystal's structure and ground state.", "In our tests on oxides, the gap in r²SCAN with a U missed measured ones by 0.5 eV on average, and was about as often too wide as too narrow.", "r²SCAN+U can choose the wrong magnetic order, or give one to a crystal that really has none.", "With a U, an order of the d orbitals can distort a crystal far more than it really does."], "caution": "The crystal's structure or ground state is in some doubt; see the notes after the results.", "structure": {"cell": {"a": 9.234, "b": 5.329, "c": 9.027, "beta": 110.12}, "sites": [["Pb", "2a", 0, 0, 0], ["Co", "2a", 0.1275, 0, 0.3847], ["Co", "2a", 0.2406, 0, 0.7239], ["H", "2a", 0.4787, 0, 0.436], ["H", "2a", 0.5508, 0, 0.6505], ["H", "2a", 0.7778, 0, 0.3373], ["P", "2a", 0.4241, 0, 0.2713], ["P", "2a", 0.6064, 0, 0.8148], ["P", "2a", 0.8325, 0, 0.5021], ["O", "2a", 0.0087, 0, 0.5531], ["O", "2a", 0.2484, 0, 0.2227], ["O", "2a", 0.4686, 0, 0.8719], ["O", "4b", 0.205, 0.2645, 0.8712], ["O", "4b", 0.2681, 0.2604, 0.5511], ["O", "4b", 0.4892, 0.2399, 0.2245]], "relaxed_in": "r²SCAN+U (U = 2.3 eV on Co)", "starting_structure": "a measured one from the Crystallography Open Database"}, "values": {"static_permittivity": 15.0, "electronic_permittivity": 3.19, "ionic_permittivity": 11.8, "refractive_index": 1.79, "principal_refractive_indices": [1.76, 1.796, 1.803], "birefringence": 0.044, "reflectance_below_the_gap": 0.08, "electronic_polarisability_Å3_per_formula_unit": 21.0, "static_permittivity_tensor": [[17.3, 0, 0.12], [0, 21.1, 0], [0.12, 0, 6.56]], "electronic_permittivity_tensor": [[3.22, 0, 0.01], [0, 3.25, 0], [0.01, 0, 3.1]], "born_charges_e": [{"site": "Pb", "mean": 3.4, "tensor": [[3.38, 0, 0.05], [0, 3.36, 0], [0.05, 0, 3.46]]}, {"site": "Co1", "mean": 2.3, "tensor": [[2.34, 0, 0.09], [0, 2.4, 0], [0.08, 0, 2.16]]}, {"site": "Co2", "mean": 2.44, "tensor": [[2.43, 0, -0.06], [0, 2.52, 0], [-0.08, 0, 2.37]]}, {"site": "H1", "mean": -0.29, "tensor": [[-0.33, 0, 0], [0, -0.32, 0], [0, 0, -0.23]]}, {"site": "H2", "mean": -0.2, "tensor": [[-0.19, 0, -0.01], [0, -0.19, 0], [0, 0, -0.22]]}, {"site": "H3", "mean": -0.22, "tensor": [[-0.23, 0, 0.01], [0, -0.23, 0], [0, 0, -0.22]]}, {"site": "P1", "mean": 3.33, "tensor": [[4.13, 0, 0.02], [0, 4.18, 0], [0.04, 0, 1.67]]}, {"site": "P2", "mean": 2.95, "tensor": [[3.37, 0, 0], [0, 3.41, 0], [-0.04, 0, 2.06]]}, {"site": "P3", "mean": 3.09, "tensor": [[3.79, 0, 0.01], [0, 3.81, 0], [0.04, 0, 1.68]]}, {"site": "O1", "mean": -1.76, "tensor": [[-2.85, 0, -0.35], [0, -1.1, 0], [-0.24, 0, -1.34]]}, {"site": "O2", "mean": -1.93, "tensor": [[-3.15, 0, -0.66], [0, -1.03, 0], [-0.59, 0, -1.61]]}, {"site": "O3", "mean": -1.86, "tensor": [[-2.43, 0, 0.17], [0, -1.85, 0], [0.19, 0, -1.32]]}, {"site": "O4", "mean": -1.88, "tensor": [[-1.98, 0.27, -0.08], [0.27, -2.35, 0.08], [-0.07, 0.09, -1.31]]}, {"site": "O5", "mean": -1.79, "tensor": [[-1.58, -0.74, 0.15], [-0.73, -2.47, 0.25], [0.11, 0.19, -1.33]]}, {"site": "O6", "mean": -1.94, "tensor": [[-1.57, -0.91, 0.29], [-0.91, -2.66, 0.51], [0.25, 0.46, -1.6]]}], "infrared_active_frequencies_cm-1": [42, 46, 48, 79, 79, 97, 117, 152, 153, 160, 184, 190, 190, 207, 213, 227, 227, 228, 259, 263, 266, 266, 277, 287, 441, 446, 452, 453, 471, 472, 589, 604, 645, 990, 999, 999, 1003, 1011, 1013, 1020, 1028, 1037, 1054, 1055, 1059, 1064, 1067, 1070, 2512, 2517, 2551], "permittivity_that_each_adds": [3.66, 0.86, 3.26, 0.0, 0.02, 0.0, 0.48, 0.1, 0.01, 0.11, 0.01, 0.09, 0.0, 0.2, 0.53, 0.18, 0.11, 0.16, 0.29, 0.2, 0.62, 0.03, 0.01, 0.0, 0.0, 0.0, 0.01, 0.01, 0.02, 0.02, 0.21, 0.0, 0.0, 0.03, 0.0, 0.0, 0.0, 0.0, 0.0, 0.18, 0.02, 0.14, 0.07, 0.01, 0.02, 0.04, 0.0, 0.06, 0.0, 0.0, 0.0], "other_optical_frequencies_cm-1": [], "highest_polar_longitudinal_frequency_cm-1": 2553}, "ground_state": {"method": "r²SCAN+U", "program": "dft", "energy_above_hull_meV_per_atom": 14, "magnetic_order": "antiferromagnetic"}, "notes_on_the_results": {"notes": ["Of the 11.8 that the ions add to the mean permittivity, 3.66 comes from the vibration at 42 cm⁻¹ (kinetic energy 46% Pb, 36% O and 11% Co) and 3.26 from that at 48 cm⁻¹ (61% Pb, 16% O and 14% Co). The polar vibrations' mean frequency, weighted by what each adds and taken over inverse squares, is 54 cm⁻¹.", "The lowest optical vibration's kinetic energy is 46% Pb, 36% O and 11% Co, and the highest one's 97% H.", "A comparison in PBEsol, with a U of 3.32 eV on Co, on the crystal relaxed again, gave no result. One of its runs stopped before its end. That relaxation, and any run in PBEsol with phonons or Berry phases, count in this record's times, but not in its values.", "The remaining notes are on the crystal's structure and ground state.", "The crystal's structure is within 0.1 Å of space group R3m.", "The crystal's relaxation began in space group R3m with 18 atoms in the primitive cell, and didn't keep that symmetry.", "The lowest calculated mixture of competing phases rests on the fitted energy of Co, with which that metal's compounds are usually off by 0.1 eV for each of its atoms, and seldom by over 0.3. Alloys and other metal-rich compounds of Co are left out in r²SCAN+U, and one of them might lower the mixture."]}, "run_times": {"this_property": ["r²SCAN+U finite-difference Γ-point phonons with their ground state (36 atoms, 24 k-points, spin-polarised): 35 min on 16 vCPUs (AMD EPYC).", "r²SCAN+U single point with Berry-phase polarisation, 67 runs (36 atoms, 75 k-points, spin-polarised): 33 s to 1.8 min each on 16 vCPUs (AMD EPYC), summing to 77 min.", "HSE06 single point (36 atoms, 9 k-points, spin-polarised): 4.7 min on 16 vCPUs (AMD EPYC).", "HSE06 DFPT permittivity and Born charges with their ground state (36 atoms, 9 k-points, further k-points of its own for the field's response, spin-polarised): 3.7 min on 32 vCPUs (AMD EPYC).", "PBEsol+U single point, 2 runs (36 atoms, 24 k-points, spin-polarised): 40 to 42 s each on 4 vCPUs (AMD EPYC).", "PBEsol+U search for the lowest filling of the orbitals (36 atoms, 9 k-points, spin-polarised, light settings): 95 s on 4 vCPUs (AMD EPYC).", "PBEsol+U relaxation, 2 runs (36 atoms, spin-polarised): 61 s (108 k-points, 2 steps) and 73 s (24 k-points, 9 steps) on 16 vCPUs (AMD EPYC).", "PBEsol+U single point with band energies, 2 runs (36 atoms, 108 k-points, spin-polarised): 56 s (bands at 24 k-points) and 64 s (bands at 44 k-points) on 16 vCPUs (AMD EPYC).", "PBEsol+U DFPT Γ-point phonons, permittivity and Born charges with their ground state, unfinished (36 atoms, 36 k-points, spin-polarised): 86 min on 16 vCPUs (AMD EPYC).", "Together these used 57 vCPU-hours."]}}